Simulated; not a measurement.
{"formula": "Pd2ZrAl", "space_group": "Fm-3m", "property": "relaxed structure and ground state", "method": {"name": "r²SCAN", "program": "VASP 6.6.1", "in_general": "The crystal is relaxed with density functional theory in VASP, a plane-wave PAW code, using r²SCAN, a meta-GGA functional, with spin. DFT starts from a learned potential's guess (PET-MAD or PET-OMat) where that lies near the starting structure, and from the starting structure too where the guess goes far. A few collinear magnetic orders are tried wherever a moment survives, and the relaxation keeps the starting symmetry unless such an order lowers it. All this is at 0 K, for perfectly ordered crystals, without zero-point energy, spin–orbit coupling, a Hubbard U or long-range dispersion forces. VASP gives the energies, forces and stresses, and our own optimiser moves the atoms and the cell, with the stress corrected for the finite cutoff."}, "values": {"volume_Å3_per_atom": 16.56, "density_g_per_cm3": 8.3, "formation_energy_eV_per_atom": -0.83, "cohesive_energy_eV_per_atom": 5.2, "band_gap_eV": 0.0, "magnetic_order": "none"}, "structure": {"cell": {"a": 6.423}, "sites": [["Pd", "8c", 0.25, 0.25, 0.25], ["Zr", "4a", 0, 0, 0], ["Al", "4b", 0.5, 0.5, 0.5]], "relaxed_in": "r²SCAN", "starting_structure": "a calculated one from the Materials Project", "before_relaxation": {"space_group": "Fm-3m", "cell": {"a": 6.425}, "sites": [["Pd", "8c", 0.25, 0.25, 0.25], ["Zr", "4a", 0, 0, 0], ["Al", "4b", 0.5, 0.5, 0.5]]}}, "notes_on_the_results": {"notes": ["Relaxed Pd₂ZrAl: space group Fm-3m, 4 atoms in the primitive cell, 16.56 Å³ per atom, 8.30 g/cm³", "Neighbours: Pd has 4 Al at 2.78 Å, 4 Zr at 2.78 Å and 6 Pd at 3.21 Å. Zr has 8 Pd at 2.78 Å and 6 Al at 3.21 Å. Al has 8 Pd at 2.78 Å and 6 Zr at 3.21 Å.", "Formation energy: −0.830 eV per atom, from fcc Pd (space group Fm-3m, ferromagnetic in r²SCAN, unlike the real metal; the moments lower it by about 10 meV per atom), ω-Zr (space group P6/mmm, lower in r²SCAN than its usual form) and fcc Al (space group Fm-3m).", "Cohesive energy: 5.20 eV per atom, from free atoms. The elements' own are Pd 4.09, Zr 5.68, Al 3.60. These all leave out spin–orbit coupling, which usually lowers a free atom's energy more than a bound one's, and so would probably lower the crystal's cohesive energy by up to about 0.03 eV per atom.", "Magnetism: no moments. No lower state came from starting with parallel spins.", "Band gap (r²SCAN): none, so it is a metal. The density of states at the Fermi level, averaged over about 0.1 eV, is 0.65 per eV per atom."]}, "run_times": {"this_calculation": ["VASP, r²SCAN single point, 3 runs (4 atoms, light settings): from 44 s (7×7×7 k-mesh) to 81 s (7×7×7 k-mesh, spin-polarised) on 4 vCPUs (AMD EPYC), summing to 3.0 min.", "The learned potential PET-OMat, finite-difference Hessian to precondition DFT's relaxation, 2 runs (4 atoms): 9 s each on 4 vCPUs (Intel Xeon).", "VASP, r²SCAN relaxation (4 atoms, 7×7×7 k-mesh, 2 steps): 1.7 min on 4 vCPUs (AMD EPYC).", "VASP, r²SCAN relaxation (4 atoms, 12×12×12 k-mesh, 1 step): 88 s on 16 vCPUs (AMD EPYC).", "VASP, r²SCAN single point with band energies (4 atoms, 9×9×9 k-mesh, bands at 72 k-points): 2.1 min on 4 vCPUs (AMD EPYC).", "Together these used 52 vCPU-minutes."]}}